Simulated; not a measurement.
{"formula": "Ba5Ge2Sb", "space_group": "I4/mcm", "property": "Bader charges", "method": {"name": "r²SCAN, with Bader's analysis of the density", "program": "our DFT code", "known_error": "In our tests on over 100 crystals, our DFT code's and VASP's mean charges of an element differed by 0.01 e in the median, and by about 0.3 e at most, in perchlorates, where our DFT code's match a calculation with all the electrons."}, "notes": ["Sites are numbered by element in the order of the structure's list, and are given only where an element's atoms differ by 0.05 e or more.", "A Bader charge is not an oxidation state: in a salt it's usually smaller, and in an alloy it also counts how the atoms share the space.", "Our own script averages the atoms' charges, and gives any maximum of the density on a bond between two like atoms of a non-metal or metalloid to those atoms.", "Electrons between the atoms, as in an electride, count as an atom's unless the density has a maximum there.", "The values leave out spin–orbit coupling.", "The remaining notes are on the crystal's structure and ground state.", "r²SCAN can give a metal moments that are too large, or that the real one lacks, and can choose the wrong order."], "caution": "The crystal's structure or ground state is in some doubt; see the notes after the results.", "values": {"mean_charges_e": {"Ba": 1.11, "Ge": -1.68, "Sb": -1.97}, "charges_of_unlike_sites_e": {"Ba1": 1.16, "Ba2": 1.09}, "mean_basin_volumes_Å3": {"Ba": 33.6, "Ge": 41.9, "Sb": 58.9}, "electrons_outside_the_atoms_per_formula_unit": 0.19}, "structure": {"cell": {"a": 8.819, "c": 16.217}, "sites": [["Ba", "4c", 0, 0, 0], ["Ba", "16l", 0.1728, 0.6728, 0.1408], ["Ge", "8h", 0.3912, 0.8912, 0], ["Sb", "4a", 0, 0, 0.25]], "relaxed_in": "r²SCAN", "starting_structure": "a calculated one from the Alexandria database"}, "ground_state": {"method": "r²SCAN", "program": "our DFT code", "energy_above_hull_meV_per_atom": 8, "magnetic_order": "ferromagnetic", "kind_of_order_is_decided_in_this_method": false}, "notes_on_the_results": {"notes": ["The density has maxima away from the nuclei, whose 0.19 electrons per formula unit belong to no atom.", "The remaining notes are on the crystal's structure and ground state.", "The magnetic order is undecided, since a rougher run with opposed spins, which are slight within the atomic spheres, ended near or below parallel spins and wasn't followed up."]}, "run_times": {"this_property": ["Our DFT code, r²SCAN single point with Bader charges (16 atoms, 75 k-points, spin-polarised): 29 s on 16 vCPUs (AMD EPYC)."]}}